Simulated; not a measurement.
{"formula": "TlS", "space_group": "I4/mcm", "property": "relaxed structure and ground state", "method": {"name": "r²SCANh", "program": "dft", "in_general": "The crystal is relaxed with density functional theory in a plane-wave PAW code, using r²SCANh, a hybrid of r²SCAN with a tenth of exact exchange, with spin. DFT starts from a learned potential's guess (PET-MAD or PET-OMat) where that lies near the starting structure, and from the starting structure too where the guess goes far. A few collinear magnetic orders are tried wherever a moment survives, and the relaxation keeps the starting symmetry unless such an order lowers it. All this is at 0 K, for perfectly ordered crystals, without zero-point energy, spin–orbit coupling, a Hubbard U or long-range dispersion forces. Here r²SCAN relaxes each crystal first and searches its magnetic orders. r²SCANh then relaxes it again on a coarser k-mesh, and its energy is corrected to the usual mesh by the change that r²SCAN shows between the two. That leaves an error of about 2 meV per atom in an insulator, and up to 20 in a metal. Where both functionals give a crystal no moments and a gap of over 0.15 eV, and r²SCAN shows that the coarser mesh displaces its structure, that is corrected in the same way.", "caveats": ["Spin–orbit coupling, which is left out, may narrow this gap. In our tests on 202 insulators with thallium, pooled over methods from PBE and r²SCAN to hybrids and G₀W₀, it took 0.15 eV off the gap in the median, and up to 1.0."]}, "values": {"volume_Å3_per_atom": 26.69, "density_g_per_cm3": 7.36, "formation_energy_eV_per_atom": -0.337, "band_gap_eV": 1.4, "least_direct_gap_eV": 1.77, "magnetic_order": "none"}, "structure": {"cell": {"a": 7.877, "c": 6.882}, "sites": [["Tl", "4a", 0, 0, 0.25], ["Tl", "4b", 0, 0.5, 0.25], ["S", "8h", 0.1703, 0.6703, 0]], "relaxed_in": "r²SCANh", "starting_structure": "a measured one from the Crystallography Open Database", "before_relaxation": {"space_group": "I4/mcm", "cell": {"a": 7.786, "c": 6.8}, "sites": [["Tl", "4a", 0, 0, 0.25], ["Tl", "4b", 0, 0.5, 0.25], ["S", "8h", 0.179, 0.679, 0]]}}, "measured": ["Measured at an unlisted temperature: a = 7.786 Å and c = 6.800 Å (Hahn and Klingler, Zeitschrift für anorganische und allgemeine Chemie 260, 110, 1949; COD 1538054). The relaxed volume is 3.6% larger. In the measured cell, the relaxed fractional coordinates put every atom within 0.10 Å of its measured place."], "notes_on_the_results": {"notes": ["Relaxed TlS: space group I4/mcm, 8 atoms in the primitive cell, 26.69 Å³ per atom, 7.36 g/cm³", "Neighbours: Tl1 has 8 S at 3.39 Å and 2 Tl at 3.44 Å [TlS₈ square antiprism]. Tl2 has 4 S at 2.56 Å [TlS₄ tetrahedron, angles 96 to 117°]. S has 6 Tl (2 at 2.56 and 4 at 3.39 Å, the nearest two 84° apart).", "Formation energy: −0.337 eV per atom, from hcp Tl (space group P6_3/mmc) and orthorhombic S₈ (space group Fddd).", "Magnetism: no moments.", "r²SCAN had relaxed the crystal to 26.75 Å³ per atom.", "Band gap (r²SCANh): 1.40 eV, indirect, from the zone-boundary point k = (1, 0, 0) to a point near k = (0.5, 0.5, 0.26). The least direct gap is 1.77 eV, at the zone-boundary point k = (1, 0, 0). Spin–orbit coupling, which is left out, may narrow this gap. In our tests on 202 insulators with thallium, pooled over methods from PBE and r²SCAN to hybrids and G₀W₀, it took 0.15 eV off the gap in the median, and up to 1.0. On this structure r²SCAN's gap is 0.91 eV, and its least direct gap is 1.32 eV. Here k is in the reciprocal axes of the conventional cell."]}, "run_times": {"this_calculation": ["r²SCAN single point, 3 runs (8 atoms): from 8 s (45 k-points) to 24 s (45 k-points, spin-polarised) on 4 vCPUs (Intel Xeon), summing to 46 s.", "r²SCAN relaxation, 2 runs (8 atoms, 4 steps): 28 s (45 k-points) and 29 s (192 k-points) on 4 vCPUs (Intel Xeon).", "r²SCANh relaxation (8 atoms, 45 k-points, 4 steps): 3.3 min on 16 vCPUs (AMD EPYC).", "r²SCAN single point with band energies, 2 runs (8 atoms, 5×5×5 k-mesh): 7 s (bands at 9 k-points) and 26 s (bands at 60 k-points) on 4 vCPUs (Intel Xeon).", "r²SCANh single point (8 atoms, 4×4×4 k-mesh): 14 s on 16 vCPUs (AMD EPYC).", "r²SCANh single point with band energies (8 atoms, 4×4×4 k-mesh, bands at 2 k-points): 19 s on 16 vCPUs (AMD EPYC).", "Together these used 70 vCPU-minutes."]}}